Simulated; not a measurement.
{"film": "amorphous Ga–Zn oxide (Ga:Zn = 2:1)", "defect": "one added H", "method": "Plane-wave PAW DFT in VASP 6.6.1, with the potentials In_d, Ga_d_GW, Zn, O and H, at 450 eV, in a periodic amorphous cell of about 72 metal atoms, made self-consistent at the one k-point (¼, ¼, ¼). Each run begins with a rough one in PBEsol, which in a charged cell gives a BRMIX warning, as it starts from neutral atoms. Every run is a single point at a structure that r²SCAN relaxed in our DFT code, in a cell that a learned potential had quenched. A defect's structure is a minimum from a search about one site. It needn't be the lowest there, nor its charge the stable one. The cell has one defect for about 100 O, and a uniform background cancels any charge. Its O are matched to the perfect film's by the least movement, which also names any vacant site, and a distance from the defect is from the nearest of that site and its H. r²SCAN and LAK are meta-GGAs, and HSE06 is a screened hybrid. A shift is a core electron's binding energy, as XPS sees it, less its element's mean in the perfect cell. An initial-state shift has no hole, and is that of the depth of r²SCAN's 1s level, for the metals too. A shift with the hole comes from the cost in total energy of taking an electron from one atom's O 1s, In 3d, Ga 2p or Zn 2p shell and out of the cell, while the valence electrons relax, without spin, and the atoms and the other core electrons are held. That cost less the 1s level's depth is set against its mean over eight O, or two atoms of that metal, drawn at random from the perfect cell, and the difference is added to the initial-state shift. A defect's cell is aligned with the perfect one on the levels of the half of the atoms that lie furthest from the defect. The atoms described are any hydroxyl's O, the nearest metal to any H on metal and, where electrons are trapped, the nearby metal or pair of metals whose spheres gain most s electrons in r²SCAN. Beside an H, those must also match the metals that hold the electrons in our DFT code. If that leaves no O or no metal, the most changed one is added, which is that within 4 Å whose 1s level the defect moves most, up or down. In, Ga and Zn count as bonded to O within 2.65, 2.35 and 2.5 Å, and to H within 2.45, 2.2 and 2.25, and H to O within 1.3.", "film's_making": "The film is modelled by 8 cubic, periodic and stoichiometric cells of 168 atoms, with no surface and no hydrogen of their own. A learned potential cooled each from a melt, at 10 K/ps from 1,900 to 700 K, at no pressure. r²SCAN relaxed the cells to zero pressure, though a cube keeps a shear stress of about 1 GPa, and aged them: it put a vacancy (neutral, and +2) or a proton at each O, or a hydride beside each metal atom, relaxed, undid that and relaxed again, and kept any form that was over 0.04 eV lower with no O–O or metal–metal bond. A wider search can still find lower ones. A sputtered or ALD film isn't made so, and its structure may differ.", "known_errors": "An initial-state shift can have the wrong sign beside a defect: in our first 450 or so defects, r²SCAN's hole added 0.4 to 1.0 eV at a hydroxyl, and took 0.3 to 1.0 eV from a metal with trapped electrons, 0.2 ± 0.1 from a hydride's metal and 0.1 ± 0.2 from an O beside a vacancy. Beside a charged defect that was alone, with no free carriers, the shifts would be roughly 0.2 eV higher for each positive charge and lower for each negative one, which can be 100% of them, and that isn't added. The few drawn atoms leave the zero of the shifts with a hole unsure by about 0.04 eV, or 8% of a shift of 0.5 eV. In five defects' cells, a cutoff of 600 eV or four k-points moved r²SCAN's shifts by at most 0.01 eV, or 2% of their mean size. Between gases, such shifts were within about 5% of those of PySCF with all electrons, though each metal had only two or three gases. No larger cell was tried, and no second code has repeated a film.", "lab_check": "Against hydroxyls' measured O 1s shifts in eight crystalline hydroxides and oxyhydroxides, r²SCAN's were 14% (0.16 eV) off on average, mostly too small, which passes our bar of 25%. LAK's and HSE06's were 12% off. In amorphous InGaZnO₄, ZnGa₂O₄ and ZnAl₂O₄, seven separations of O 1s from a metal's line, less the same in that metal's own oxide, were 92% (0.23 eV) off in r²SCAN, which misses that bar, though the sources themselves scatter by 0.1 to 0.3 eV. The shifts of metal–metal bonds in GaSe and InSe had the right sign and were 33% too small, but are too few for a test. No shift at a vacancy or a hydride was checked.", "series": "XPS shifts: added H atoms in amorphous Ga–Zn oxide (Ga:Zn = 2:1)", "cell": {"name": "cell 3, site 93", "atoms_with_no_defect": "Ga48 Zn24 O96", "side_Å": 12.69, "film's_density_g/cm³": 5.08}, "charge": "−1", "hydrogen_is": "a hydroxyl", "atoms_within_4_Å_of_the_defect_or_described_below,_by_their_numbers_in_this_cell,_xyz_in_Å": "H 168: 0.00 0.00 0.00; O 118: 0.02 -0.03 -0.99; O 158: 0.15 -0.01 1.64; Ga 36: 0.92 1.59 1.12; Ga 40: -1.40 -1.27 -1.19; Zn 59: 1.53 -1.47 -1.03; O 107: 2.18 1.38 -0.17; O 73: -0.52 2.56 0.55; O 90: -2.52 -1.20 0.28; O 93: -0.15 -2.65 -1.10; Ga 39: 1.32 -1.32 2.24; Ga 27: -1.86 -0.95 2.23; O 92: 2.04 -2.18 0.72; Zn 71: 1.35 1.54 -2.32; O 114: -0.87 -2.60 2.11; O 87: -2.55 0.85 2.40; Ga 7: -2.13 2.49 1.58; O 142: -2.30 -0.97 -2.73; O 105: 0.40 0.59 -3.70; Zn 60: -0.54 -3.80 0.53; Ga 15: -0.58 3.73 -0.89; O 130: 2.67 -1.20 -2.57; O 134: 2.86 -0.33 2.68; O 121: 1.79 2.56 2.47; Ga 20: -3.90 1.49 -0.03", "about_this_form": ["Its H is bonded as at charge +1, and metals nearby trap the two further electrons. Except in Ga-rich films with no In, such forms nearly always lie over their site's form at +1 in HSE06, even with the Fermi level at the conduction edge."], "atoms": [{"line": "O 1s of atom 118", "is": "a hydroxyl's O", "neighbours_(and_how_many_O_each_metal_has)": "Ga at 1.89 Å (4 O), Zn at 2.09 Å (4 O), Zn at 2.45 Å (5 O); H at 0.990 Å", "from_the_defect_Å": 0.99, "in_the_perfect_film": "Ga at 1.85 Å (4 O), Ga at 1.98 Å (5 O), Zn at 2.15 Å (4 O), Zn at 2.23 Å (5 O)", "moved_from_there_Å": 0.48, "initial-state_shift_in_r²SCAN_eV": 0.45, "of_which_the_change_from_the_perfect_film_eV": 0.71, "shift_with_the_hole_eV": {"r²SCAN": 0.86, "LAK": 0.97, "HSE06": 0.87}}, {"line": "Ga 2p of atom 20", "is": "a metal with a share of the trapped electrons", "neighbours": "O at 1.88 and 1.89 Å; nearest metal Ga at 2.59 Å", "from_the_defect_Å": 4.17, "in_the_perfect_film": "O at 1.83, 1.84, 1.87 and 1.94 Å; nearest metal Zn at 2.83 Å", "moved_from_there_Å": 0.96, "s_electrons_gained_in_r²SCAN": 0.23, "initial-state_shift_in_r²SCAN_eV": 0.15, "of_which_the_change_from_the_perfect_film_eV": -0.47, "shift_with_the_hole_eV": {"r²SCAN": -0.27, "LAK": -0.25, "HSE06": -0.32}}], "other_atoms_within_4_Å": {"columns": "the atom (and its neighbours), its distance from the defect in Å, its initial-state shift in r²SCAN, and the change in that from the perfect film, in eV", "rows": ["O 158 (Ga3) 1.65 0.21 -0.20", "Ga 36 (4 O, was 5 O) 2.15 0.25 0.18", "Ga 40 (4 O) 2.23 0.12 0.00", "Zn 59 (4 O, was 5 O) 2.36 0.51 0.31", "O 107 (Ga2Zn) 2.59 -0.06 0.16", "O 73 (Ga3) 2.67 0.46 -0.22", "O 90 (Ga3) 2.80 0.33 -0.74", "O 93 (Ga2Zn2) 2.88 0.10 0.18", "Ga 39 (4 O) 2.92 0.02 0.00", "Ga 27 (6 O, was 4 O) 3.06 -0.07 -0.64", "O 92 (Ga2Zn) 3.07 0.42 0.17", "Zn 71 (5 O, was 4 O) 3.10 -0.18 0.09", "O 114 (Ga2Zn) 3.46 -0.09 -0.06", "O 87 (Ga3Zn, was Ga2Zn) 3.60 -0.35 -0.81", "Ga 7 (4 O) 3.64 -0.06 -0.21", "O 142 (Ga2Zn) 3.70 0.12 0.09", "O 105 (GaZn2) 3.77 -1.13 -0.03", "Zn 60 (4 O, was 5 O) 3.87 0.26 0.14", "Ga 15 (4 O) 3.88 -0.01 -0.10", "O 130 (GaZn3) 3.90 0.34 0.21", "O 134 (Ga2Zn) 3.93 0.05 0.16", "O 121 (Ga3) 3.99 0.95 0.73"]}, "initial-state_shifts_in_r²SCAN_of_the_cell's_95_O_other_than_a_hydroxyl's": {"mean_change_from_the_perfect_film_of_the_13_within_4_Å_eV": -0.03, "greatest_eV": {"here": 1.0, "at_the_same_sites_in_the_perfect_film": 1.07}, "number_over_+0.8_eV": {"here": 3, "at_the_same_sites_in_the_perfect_film": 4}}, "rough_addition_to_the_shifts_beside_the_defect_if_it_were_alone,_with_no_background_or_free_carriers,_as_a_point_charge_in_the_film's_calculated_static_permittivity_eV": -0.26, "mean_seconds_for_one_hole_on_16_vCPUs,_with_the_last_two_starting_from_r²SCAN's_orbitals": {"the start in PBEsol": 240, "r²SCAN": 282, "LAK": 304, "HSE06": 2700}, "run_times": ["r²SCAN ground state, with core levels and field gradients, in VASP, 2 runs (168 to 169 atoms): 660 to 700 s each on 16 vCPUs (AMD EPYC, Intel Xeon).", "single points with a core hole in r²SCAN, then LAK, then HSE06, in VASP, 2 runs (169 atoms): 3,440 to 3,614 s each on 16 vCPUs (AMD EPYC).", "LAK ground state, with core levels and field gradients, in VASP (169 atoms): 844 s on 16 vCPUs (AMD EPYC).", "HSE06 ground state, with core levels and field gradients, in VASP (169 atoms): 3,255 s on 16 vCPUs (AMD EPYC)."]}